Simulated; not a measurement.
{"formula": "C6H11Cl5OZr", "space_group": "P-1", "property": "orbital make-up of the electronic states", "method": {"name": "r²SCAN+rVV10, with Löwdin's projections of the states", "program": "our DFT code", "known_error": "In our tests on 61 crystals, our DFT code and VASP agreed within 0.05 eV on a centre and 1 point on a share nine times in ten, but another choice of orbitals often changes a share by 10 to 60% of itself, and typically moves a centre by 0.1 eV, or by 0.3 for an early metal's d and 0.7 for a metal's p."}, "notes": ["Our DFT code projects the states on free atoms' orbitals, made orthogonal by Löwdin's method, and our own script averages over energy, so counts and shares are approximate.", "A shell's centre is the mean energy of the middle 80% of its filled states, over all its element's atoms, and its marks are the means around their 10% and 90% points. Its count includes its share of the bonds, so a formally empty shell has one too.", "Energies are from the valence-band top, and states are counted down to −12 eV. A shell may have gaps between its marks, so its centre is a mean and needn't be a level. Weight in a distant band can pull a mark far out, and the centre too.", "The shares of the highest filled and the lowest empty state are means over any states that are degenerate with them. Those within 0.3 eV can differ, since a flatter band nearby can outweigh that state.", "The rest of the states lies in shells that aren't named, such as most elements' outer s, or in no orbital, as between the atoms. Most metals' empty p shells aren't projected on, so their neighbours' counts and shares take in part of that weight.", "The remaining notes are on the crystal's structure and ground state.", "In a crystal of molecules, the gap in r²SCAN+rVV10 was typically 35 to 45% narrower than by G₀W₀ in our tests."], "caution": "Some of these results are doubtful; see the notes after them.", "values": {"filled_shells": {"Zr 4d": {"electrons_per_atom": 2.0, "centre_eV": -2.02, "lower_mark_eV": -4.0, "upper_mark_eV": -0.9}, "H 1s": {"electrons_per_atom": 0.8, "centre_eV": -3.72, "lower_mark_eV": -10.2, "upper_mark_eV": -0.9}, "C 2p": {"electrons_per_atom": 2.9, "centre_eV": -3.03, "lower_mark_eV": -7.1, "upper_mark_eV": -0.6}, "O 2p": {"electrons_per_atom": 4.6, "centre_eV": -4.19, "lower_mark_eV": -8.2, "upper_mark_eV": -0.7}, "Cl 3p": {"electrons_per_atom": 5.3, "centre_eV": -1.28, "lower_mark_eV": -3.0, "upper_mark_eV": -0.2}}, "shares_within_0.3_eV_of_the_valence_band_top_percent": {"Cl 3p": 83, "C 2p": 10, "O 2p": 3, "H 1s": 2, "the rest": 1}, "shares_within_0.3_eV_of_the_conduction_band_bottom_percent": {"Zr 4d": 37, "C 2p": 35, "Cl 3p": 16, "O 2p": 7, "H 1s": 2, "the rest": 4}, "shares_of_the_highest_filled_state_percent": {"Cl 3p": 84, "O 2p": 8, "C 2p": 6, "H 1s": 1, "the rest": 1}, "shares_of_the_lowest_empty_state_percent": {"Zr 4d": 36, "C 2p": 35, "Cl 3p": 15, "O 2p": 8, "H 1s": 2, "the rest": 4}}, "structure": {"cell": {"a": 6.339, "b": 8.765, "c": 12.04, "alpha": 76.66, "beta": 86.94, "gamma": 77.48}, "sites": [["Zr", "2i", 0.1299, 0.3853, 0.1509], ["H", "2i", 0.0854, 0.4059, 0.5859], ["H", "2i", 0.1152, 0.1075, 0.6149], ["H", "2i", 0.2826, 0.404, 0.4773], ["H", "2i", 0.3078, 0.1037, 0.5044], ["H", "2i", 0.2877, 0.9147, 0.3588], ["H", "2i", 0.316, 0.4854, 0.5953], ["H", "2i", 0.309, 0.7046, 0.3807], ["H", "2i", 0.3696, 0.9745, 0.6405], ["H", "2i", 0.3606, 0.7882, 0.4944], ["H", "2i", 0.435, 0.0787, 0.8036], ["H", "2i", 0.4727, 0.2797, 0.7853], ["C", "2i", 0.1542, 0.2593, 0.8059], ["C", "2i", 0.2591, 0.3898, 0.5693], ["C", "2i", 0.2877, 0.0946, 0.5962], ["C", "2i", 0.3728, 0.2041, 0.7631], ["C", "2i", 0.3812, 0.2239, 0.6297], ["C", "2i", 0.3791, 0.7973, 0.4025], ["O", "2i", 0.0802, 0.3986, 0.8093], ["Cl", "2i", 0.0074, 0.8809, 0.1529], ["Cl", "2i", 0.0158, 0.7742, 0.691], ["Cl", "2i", 0.2008, 0.5993, 0.9715], ["Cl", "2i", 0.3386, 0.1793, 0.0673], ["Cl", "2i", 0.4116, 0.4351, 0.2503]], "relaxed_in": "r²SCAN+rVV10", "starting_structure": "a measured one from the Crystallography Open Database"}, "ground_state": {"method": "r²SCAN+rVV10", "program": "our DFT code", "energy_above_hull_meV_per_atom": 69, "magnetic_order": "none"}, "notes_on_the_results": {"notes": ["What a shell has below the lowest energy that is counted, as in the 2s bands of N, O and F, is left out, so its count can be short. That limit may run through a band here, so the marks and centres of H 1s may depend on it."]}, "run_times": {"this_property": ["Our DFT code, r²SCAN+rVV10 single point with density of states (48 atoms, 36 k-points, 315-point k-mesh for the density of states): 2.1 min on 16 vCPUs (AMD EPYC)."]}}